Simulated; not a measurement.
{"fragment": "OH", "formula": "HO", "covered_by": "(EtCp)*, 3 in the cell, or 1.9 a nm²", "abbreviations": {"EtCp": "ethylcyclopentadienyl, C7H9"}, "face": "Rh(111)", "about": "Part of a network of reactions for the thermal atomic layer deposition of Rh on itself. The slab was cut from the crystal at rev-vdW-DF2's lattice (a = 3.811 Å), and is 6.6 Å thick, with its lowest 50% of atoms held. In rev-vdW-DF2's tests of this slab with Cl, CO and an adatom, a finer k-mesh than the energies' moved an energy of adsorption by up to 0.01 eV (0.6%), a wider cell (where the site was the same) by 0.04 eV (2.1%), and more held layers by 0.06 eV (3.0%), where the percentages are of those energies' mean size. The clean slab has no moment in rev-vdW-DF2, but r²SCAN+rVV10 has a magnetic state that is 3 meV an atom lower, which isn't used.", "method": "Plane-wave PAW DFT in our DFT code. rev-vdW-DF2 made the structures and vibrations, from starts that learned potentials proposed, and r²SCAN+rVV10, optB88-vdW and RPBE are single points on those structures. optB88-vdW is close kin to rev-vdW-DF2, so their agreement shows little. RPBE has no dispersion, so it binds large fragments too weakly, to the slab and to each other. A star marks what is adsorbed. Energies are electronic, with no zero-point energy unless they say so. PET-MAD ran with D3 dispersion. The slab is Rh100, with its lowest 50 atoms held, in a cell of 1.57 nm² by 25 Å, with a dipole correction. Its k-mesh is 2×2 shifted for structures and 3×3 for energies, which are extrapolated from a Gaussian smearing of 0.2 eV. Each energy had a search for lower electronic states. rev-vdW-DF2's also tested for a magnet, and the other methods have spin only where it found one. In a bond or a structure the slab's atoms are marked (s) and the layer's (l), and z is from the slab's highest atom under the layer alone. Atoms count as bonded within 1.22 times the sum of their covalent radii plus 0.1 Å, and hollows of different stacking aren't told apart. Wavenumbers are with the slab held still, so by the reduced mass the stretch of a bond to one of its atoms is too low, by up to about half where that atom is much the lighter. The layer is held still too, so the stretch of a heavy atom's bond to one of its light atoms can be several times too low. The layer's copies are spectators, and whatever the equation names is added to them. Every structure has that same count, which stay whole on the slab but are arranged anew, and its energy is taken against the layer alone, as its own search arranged it, which needn't be the lowest way. What is added can squeeze the spectators into the rest of a small cell, which can cost more than on a wide face at this coverage. Only a metal atom that is added, bare or in a complex, may bond to spectators, and not if one of its ligands is their like. Any other bond to one counts as another species, and so as another step. Whether such a layer would form, or last at a process's temperature, isn't tested here.", "the_layer_alone_in_rev-vdW-DF2": {"copies_by_their_bonds": {"C to 1 Rh (×5)": 3}}, "known_errors": ["Against 9 binding energies of H, O and small molecules on Ru, Rh and Ir, derived from measurements, the mean absolute error was 0.33 eV (29% of the mean size) in rev-vdW-DF2, 0.49 (43%) in r²SCAN+rVV10, 0.33 (29%) in optB88-vdW and 0.29 (25%) in RPBE. In rev-vdW-DF2, all of them were too strong. RPBE's error is mostly that of NH₃ and two alkanes, which it binds too weakly or not at all. In rev-vdW-DF2, 7 differences between them of over 0.2 eV (0.61 on average) were 25% off, and 100% had the right sign. So rev-vdW-DF2 missed our pass mark (0.2 eV and 25%, with differences under 50% off and 85% right in sign). Trends between faces are barely tested. No measured case had a halogen, a precursor or a large ligand, or was on Mo or a compound.", "That check is of clean faces. Among spectators only two values were checked, water's binding among O on Ru and CO's barrier to burning among O on Rh (with 0.44 of a layer, against the measured 0.5), and the mean absolute error was 0.18 eV (20% of the mean size) in rev-vdW-DF2, 0.33 (37%) in r²SCAN+rVV10, 0.18 (21%) in optB88-vdW and 0.27 (30%) in RPBE. These are too few for a pass.", "A lower arrangement may exist. A fragment that is no step's reactant has seldom had such a start.", "Of 161 random states and tops on covered faces, a search twice as long from another seed found one lower by over 0.1 eV for 29 (18%), by 1.12 eV at most, and only a higher one for 25. It found one for 1 of the 2 that had none.", "In 14 random cases with no spin in the narrower cells, VASP's r²SCAN+rVV10 gave the saddles' heights over their two ends within 0.008 eV of this program's on average (1.0% of their mean size), and 0.04 eV at worst."], "search": "The learned potential PET-MAD relaxed 73 starts, and then 32 changes to the lowest. Some were set aside, as it bonded to a spectator (10 starts); a spectator broke up (6 starts). Another learned potential relaxed the lowest again. DFT relaxed 4 of the proposed structures.", "reaction": "H2O(g) → OH* + 0.5 H2(g)", "its_energy_eV": {"covered": {"rev-vdW-DF2": -0.03, "r²SCAN+rVV10": -0.16, "optB88-vdW": -0.09, "RPBE": 0.52, "range": "0.68 eV, 340% of their mean size (0.13 eV without RPBE)", "signs": "differ, but only by RPBE's"}, "clean": {"rev-vdW-DF2": -0.02, "r²SCAN+rVV10": -0.18, "optB88-vdW": -0.05, "RPBE": 0.53}}, "rise_from_the_clean_face_eV": {"rev-vdW-DF2": -0.01, "r²SCAN+rVV10": 0.02, "optB88-vdW": -0.04, "RPBE": -0.01, "range": "0.06 eV, of values near zero (0.06 eV without RPBE)", "signs": "too near zero to tell"}, "in_rev-vdW-DF2": {"bonded": "O to 2 Rh", "bonded_on_the_clean_face": "O to 3 Rh", "bonds_to_the_slab_Å": {"O1–Rh(s)": [2.13, 2.21]}, "own_bonds_Å": {"O1–H2": 0.98}, "bader_charge_e": -0.49, "bader_charges_e": {"O1": -1.0, "H2": 0.52}, "work_function_eV": {"the_layer_alone": 3.77, "with_it": 3.79}, "wavenumbers_cm-1": "164 198 362 615 674 3519", "to_the_nearest_spectators_Å": ["O1–H(l) 2.39", "O1–H(l) 2.51", "H2–H(l) 2.63"], "structure_Å": "O1 0.00 0.00 1.52; H2 0.02 0.91 1.88; Rh(s) -1.24 0.09 -0.20; Rh(s) 1.39 0.11 -0.20; H(l) 1.73 -1.40 2.40; H(l) -1.12 -2.14 2.24; H(l) -2.57 1.08 2.34"}, "notes": ["Some of the clean face's values are from a cell of another width."], "run_times": ["a search for a fragment's layers with the learned potential PET-MAD (196 atoms): 5,414 s on 16 vCPUs (AMD EPYC).", "anneals by molecular dynamics, and relaxations with a learned potential, and not DFT (148 atoms): 151 s on one shared H100.", "relaxations with a learned potential, and not DFT, 2 runs (148 to 150 atoms): 2 s each on one shared H100.", "rev-vdW-DF2 relaxation of a slab in our DFT code, 8 runs (148 to 150 atoms): 268 to 1,046 s each on 16 vCPUs (AMD EPYC, Intel Xeon).", "rev-vdW-DF2 single point on a slab in our DFT code, with a search for lower electronic states, 4 runs (148 to 150 atoms): 108 to 1,848 s each on 16 vCPUs (AMD EPYC, Intel Xeon).", "a search for a fragment's poses with the learned potential PET-MAD (102 atoms): 119 s on 16 vCPUs (AMD EPYC).", "a search for a fragment's poses among spectators with the learned potential PET-MAD (150 atoms): 487 s on 16 vCPUs (Intel Xeon).", "r²SCAN+rVV10 single point on a slab in our DFT code, with a search for lower electronic states, 2 runs (148 to 150 atoms): 343 to 562 s each on 16 vCPUs (AMD EPYC, Intel Xeon).", "optB88-vdW single point on a slab in our DFT code, with a search for lower electronic states, 2 runs (148 to 150 atoms): 185 to 418 s each on 16 vCPUs (AMD EPYC, Intel Xeon).", "RPBE single point on a slab in our DFT code, with a search for lower electronic states, 2 runs (148 to 150 atoms): 149 to 206 s each on 16 vCPUs (AMD EPYC, Intel Xeon).", "rev-vdW-DF2 force constants of an adsorbate by finite differences in our DFT code (150 atoms): 531 s on 16 vCPUs (AMD EPYC)."]}